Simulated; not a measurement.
{"formula": "MnCu3", "space_group": "Pm-3m", "property": "magnetocrystalline anisotropy and orbital moments", "method": {"name": "r²SCAN with spin–orbit coupling, in the projected form, by second variation, summed by tetrahedra", "program": "dft", "known_error": "On 20 ferromagnetic metals in our tests, given their measured structures and orders, it had the measured easy direction for 16 and the anisotropy constant within a factor of two for 10, but another order can reverse its sign. r²SCAN has no unique form for spins that can tilt. On 60 random magnets with small cells, in the DFT code but with smearing, older PAW data and coarser k-meshes, the spin–orbit part in its multicollinear form, which we trust less, differed from the projected form's by a median of 21%, and had the other sign for 6. In the projected form, second variation came within 10% of self-consistent runs for 56 of the 58 of those that had both."}, "notes": ["The anisotropy is for 0 K, and includes the dipolar energy. We haven't tested the orbital moments against measurements.", "The remaining notes are on the crystal's structure and ground state.", "r²SCAN can give a metal moments that are too large, or that the real one lacks, and can choose the wrong order."], "caution": "The crystal's structure or ground state is in some doubt; see the notes after the results.", "structure": {"cell": {"a": 3.673}, "sites": [["Mn", "1a", 0, 0, 0], ["Cu", "3c", 0, 0.5, 0.5]], "relaxed_in": "r²SCAN", "starting_structure": "an ordered model of a disordered alloy, made by putting other elements into a structure from the Materials Project or the Crystallography Open Database and relaxing it with the learned potential PET-OMat"}, "values": {"anisotropy_constant_MJ_per_m3": -0.7, "anisotropy_energy_meV_per_magnetic_atom": -0.22, "easy_plane_at_right_angles_to": "c", "direction_is_clear_of_the_k_point_error": true, "orbital_moments_μB": {"spins along c": {"Mn": 0.01, "Cu": 0.007}, "spins along a": {"Mn": 0.011, "Cu": 0.007}}}, "ground_state": {"method": "r²SCAN", "program": "dft", "energy_above_hull_meV_per_atom": 51, "magnetic_order": "antiferromagnetic"}, "notes_on_the_results": {"notes": ["In the calculated order, spins are opposed in 1/3 of the Mn–Mn pairs at 3.67 Å and in 2/3 at 5.20 Å. The real crystal's pattern can be another.", "Spin–orbit coupling is added to the collinear state by second variation. In r²SCAN the spin moments within atomic spheres are Mn ±3.95; Cu ±0.09 and 0.00 μB.", "The spins lie in the plane at right angles to c. Along c they cost 0.217 meV per magnetic atom more, so K = −0.70 MJ/m³, to within about 0.01 from the k-points and how they are summed. The order has less symmetry than the crystal, and this is for the domain whose spins are reversed by the shortest step along c and kept by that along a.", "In meV per magnetic atom, the energy along a less that along c is made of −0.078 from spin–orbit coupling in second variation with smearing, −0.004 from removing the smearing and −0.135 from the dipolar fields between the atoms (without a sample's shape). Half the change in each element's spin–orbit energy is Mn −0.029, Cu −0.048. That splits what two elements cause together equally between them, and would add up to the first part if second order were exact.", "Orbital moments are means over a site's atoms, projected on orthogonalised (Löwdin) atomic orbitals, in second variation, and positive where parallel to the atom's spin.", "The dipolar part is summed over the spin density of the run without spin–orbit coupling. It leaves out each atom's field on itself, taking an atom to be all the points that lie nearest to it. With touching spheres as the atoms, it would be −0.134 meV per magnetic atom, in place of −0.135.", "In its projected form, r²SCAN sees the spin density only along the direction that is being tested, so a tilt of the spins away from that direction has no exchange field.", "The finest k-mesh has 3,456 points. The directions' energies are summed on it by tetrahedra, which have no smearing but converge more slowly with the k-mesh. The density, the spin and orbital moments and the elements' shares have a Gaussian smearing of 0.1 eV. The PAW data and the cutoff, of 528 eV, are the defaults of the DFT code.", "The remaining notes are on the crystal's structure and ground state.", "Another structure of this formula, one from the Materials Project in space group P6_3/mmc, lies 16 meV per atom below the crystal.", "In its magnetic order, a distortion strains the crystal by up to 1.4%, which is averaged out in the structure that is given."]}, "run_times": {"this_property": ["r²SCAN single point (8 atoms, 432 k-points, spin-polarised): 16 s on 4 vCPUs (Intel Xeon).", "NumPy and SciPy, dipolar sum over the spin density: 4 s on 4 vCPUs (Intel Xeon).", "r²SCAN single point with force-theorem magnetic anisotropy, continued from the converged state (8 atoms, 432 k-points, 3,456-point k-mesh for the non-self-consistent bands, spin-polarised): 3.0 min on 4 vCPUs (Intel Xeon).", "Together these used 13 vCPU-minutes."]}}